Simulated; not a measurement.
{"formula": "KIn(TeO3)2", "space_group": "Pnma", "property": "relaxed structure and ground state", "method": {"name": "LDA", "program": "dft", "in_general": "The crystal is relaxed with density functional theory in a plane-wave PAW code, using LDA, the local density approximation, with spin. DFT starts from a learned potential's guess (PET-MAD or PET-OMat) where that lies near the starting structure, and from the starting structure too where the guess goes far. A few collinear magnetic orders are tried wherever a moment survives, and the relaxation keeps the starting symmetry unless such an order lowers it. All this is at 0 K, for perfectly ordered crystals, without zero-point energy, spin–orbit coupling, a Hubbard U or long-range dispersion forces.", "caveats": ["Its PAW files were made for PBE, and in tests two programs' LDA formation energies typically differed by 0.01 eV per atom, and by 0.02 in oxides."]}, "structure": {"cell": {"a": 12.84, "b": 5.841, "c": 7.834}, "sites": [["K", "4c", 0.1389, 0.25, 0.0178], ["In", "4c", 0.4154, 0.25, 0.7791], ["Te", "4c", 0.1897, 0.25, 0.5096], ["Te", "4c", 0.4148, 0.25, 0.2242], ["O", "4c", 0.338, 0.25, 0.5323], ["O", "4c", 0.4958, 0.25, 0.0189], ["O", "8d", 0.0158, 0.5037, 0.8214], ["O", "8d", 0.1966, 0.0052, 0.3548]], "relaxed_in": "LDA", "starting_structure": "a measured one from the Crystallography Open Database", "before_relaxation": {"space_group": "Pnma", "cell": {"a": 13.304, "b": 5.834, "c": 8.251}, "sites": [["K", "4c", 0.1306, 0.25, 0.005], ["In", "4c", 0.4074, 0.25, 0.7878], ["Te", "4c", 0.1974, 0.25, 0.5109], ["Te", "4c", 0.4248, 0.25, 0.214], ["O", "4c", 0.3361, 0.25, 0.5518], ["O", "4c", 0.4877, 0.25, 0.0118], ["O", "8d", 0.006, 0.5072, 0.8063], ["O", "8d", 0.2014, 0.0056, 0.3662]]}}, "values": {"volume_Å3_per_atom": 14.69, "density_g_per_cm3": 5.71, "formation_energy_eV_per_atom": -1.596, "band_gap_eV": 2.59, "least_direct_gap_eV": 2.59, "magnetic_order": "none"}, "measured": ["Measured at 298 K: a = 13.304 Å, b = 5.834 Å and c = 8.251 Å (Bae et al., Inorganic Chemistry, 2014; COD 4341255). The relaxed volume is 8.3% smaller. In the measured cell, the relaxed fractional coordinates put every atom within 0.19 Å of its measured place."], "notes_on_the_results": {"notes": ["Relaxed KIn(TeO₃)₂: space group Pnma, 40 atoms in the primitive cell, 14.69 Å³ per atom, 5.71 g/cm³", "Neighbours: K has 10 O at 2.66 to 3.09 Å. In has 6 O at 2.12 to 2.17 Å [InO₆ octahedron, angles 87 to 95°]. Te1 and Te2 have 3 O at 1.86 to 1.92 Å [TeO₃ trigonal pyramid]. O1 and O3 have 1 Te at 1.86 to 1.91 Å, 1 In at 2.12 to 2.17 Å (Te–O–In 123 to 133°) and 2 K at 2.66 to 2.94 Å. O2 has 1 Te at 1.92 Å and 1 In at 2.14 Å (Te–O–In 118°). O4 has 1 Te at 1.88 Å, 1 In at 2.15 Å (Te–O–In 132°) and 2 K at 2.88 and 3.09 Å. The shortest K–In distance is 3.63 Å.", "Formation energy: −1.596 eV per atom, from bcc K (space group Im-3m), tetragonal In (space group I4/mmm), trigonal Te (space group P3_121) and O₂ molecules.", "Magnetism: no moments survive from a start with parallel spins.", "Band gap (LDA): 2.59 eV, direct, at Γ."]}, "run_times": {"this_calculation": ["The learned potential PET-MAD, first guess at the structure, which DFT may not use (40 atoms): 16 s on 4 vCPUs (AMD EPYC).", "LDA single point (40 atoms, 16 k-points, spin-polarised): 47 s on 4 vCPUs (AMD EPYC).", "LDA single point (40 atoms, 105 k-points): 14 s on 16 vCPUs (AMD EPYC).", "LDA relaxation (40 atoms, 16 k-points, 9 steps): 2.4 min on 16 vCPUs (Intel Xeon).", "LDA single point with band energies (40 atoms, 16 k-points, bands at 58 k-points): 62 s on 16 vCPUs (AMD EPYC).", "LDA single point with band energies (40 atoms, 16 k-points, bands at 9 k-points): 23 s on 4 vCPUs (AMD EPYC).", "Together these used 64 vCPU-minutes."]}}